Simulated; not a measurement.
{"fragment": "CCHCHCHC", "formula": "C5H3", "covered_by": "O*, 6 in the cell, or 5.8 a nm²", "face": "Ir(111)", "about": "Part of a network of reactions for the thermal atomic layer deposition of Ir on itself. The slab was cut from the crystal at rev-vdW-DF2's lattice (a = 3.859 Å), and is 11.1 Å thick, with its lowest 67% of atoms held. In rev-vdW-DF2's tests of this slab with Cl, CO and an adatom, a finer k-mesh than the energies' moved an energy of adsorption by up to 0.02 eV (1.0%), a wider cell (where the site was the same) by 0.05 eV (2.3%), and more held layers by 0.06 eV (2.9%), where the percentages are of those energies' mean size.", "method": "Plane-wave PAW DFT in our DFT code. rev-vdW-DF2 made the structures and vibrations, from starts that learned potentials proposed, and r²SCAN+rVV10, optB88-vdW and RPBE are single points on those structures. optB88-vdW is close kin to rev-vdW-DF2, so their agreement shows little. RPBE has no dispersion, so it binds large fragments too weakly, to the slab and to each other. A star marks what is adsorbed. Energies are electronic, with no zero-point energy unless they say so. PET-MAD ran with D3 dispersion. The slab is Ir96, with its lowest 64 atoms held, in a cell of 1.03 nm² by 30 Å, with a dipole correction. Its k-mesh is 2×2 shifted for structures and 3×3 shifted for energies, which are extrapolated from a Gaussian smearing of 0.2 eV. Each energy had a search for lower electronic states. rev-vdW-DF2's also tested for a magnet, and the other methods have spin only where it found one. In a bond or a structure the slab's atoms are marked (s) and the layer's (l), and z is from the slab's highest atom under the layer alone. Atoms count as bonded within 1.22 times the sum of their covalent radii plus 0.1 Å, and hollows of different stacking aren't told apart. Wavenumbers are with the slab held still, so by the reduced mass the stretch of a bond to one of its atoms is too low, by up to about half where that atom is much the lighter. The layer is held still too, so the stretch of a heavy atom's bond to one of its light atoms can be several times too low. The layer's copies are spectators, and whatever the equation names is added to them. Every structure has that same count, which stay whole on the slab but are arranged anew, and its energy is taken against the layer alone, as its own search arranged it, which needn't be the lowest way. What is added can squeeze the spectators into the rest of a small cell, which can cost more than on a wide face at this coverage. Only a metal atom that is added, bare or in a complex, may bond to spectators, and not if one of its ligands is their like. Any other bond to one counts as another species, and so as another step. Whether such a layer would form, or last at a process's temperature, isn't tested here.", "the_layer_alone_in_rev-vdW-DF2": {"copies_by_their_bonds": {"O to 3 Ir": 6}}, "known_errors": ["Against 9 binding energies of H, O and small molecules on Ru, Rh and Ir, derived from measurements, the mean absolute error was 0.33 eV (29% of the mean size) in rev-vdW-DF2, 0.49 (43%) in r²SCAN+rVV10, 0.33 (29%) in optB88-vdW and 0.29 (25%) in RPBE. In rev-vdW-DF2, all of them were too strong. RPBE's error is mostly that of NH₃ and two alkanes, which it binds too weakly or not at all. In rev-vdW-DF2, 7 differences between them of over 0.2 eV (0.61 on average) were 25% off, and 100% had the right sign. So rev-vdW-DF2 missed our pass mark (0.2 eV and 25%, with differences under 50% off and 85% right in sign). Trends between faces are barely tested. No measured case had a halogen, a precursor or a large ligand, or was on Mo or a compound.", "That check is of clean faces. Among spectators only two values were checked, water's binding among O on Ru and CO's barrier to burning among O on Rh (with 0.44 of a layer, against the measured 0.5), and the mean absolute error was 0.18 eV (20% of the mean size) in rev-vdW-DF2, 0.33 (37%) in r²SCAN+rVV10, 0.18 (21%) in optB88-vdW and 0.27 (30%) in RPBE. These are too few for a pass.", "A lower arrangement may exist. A fragment that is no step's reactant has seldom had such a start.", "Of 161 random states and tops on covered faces, a search twice as long from another seed found one lower by over 0.1 eV for 29 (18%), by 1.12 eV at most, and only a higher one for 25. It found one for 1 of the 2 that had none.", "In 14 random cases with no spin in the narrower cells, VASP's r²SCAN+rVV10 gave the saddles' heights over their two ends within 0.008 eV of this program's on average (1.0% of their mean size), and 0.04 eV at worst."], "search": "The learned potential PET-MAD relaxed 72 starts, and then 32 changes to the lowest. Some were set aside, as it bonded to a spectator (8 starts); it broke up (3 starts); a spectator rose out of contact with the slab (2 starts). Another learned potential relaxed the lowest again. DFT relaxed 6 of the proposed structures. The given state is from one that was taken from the path of a step.", "reaction": "5 CH4(g) → CCHCHCHC* + 8.5 H2(g)", "its_energy_eV": {"covered": {"rev-vdW-DF2": 5.29, "r²SCAN+rVV10": 5.81, "optB88-vdW": 5.42, "RPBE": 6.98, "range": "1.69 eV, 29% of their mean size (0.52 eV without RPBE)", "signs": "agree"}, "clean": {"rev-vdW-DF2": 4.33, "r²SCAN+rVV10": 4.77, "optB88-vdW": 4.48, "RPBE": 6.04}}, "in_rev-vdW-DF2": {"bonded": "C to 3 Ir (×2)", "bonded_on_the_clean_face": "C to 3 Ir (×2)", "bonds_to_the_slab_Å": {"C1–Ir(s)": [2.01, 2.01, 2.1], "C8–Ir(s)": [2.0, 2.02, 2.11]}, "own_bonds_Å": {"C1–C2": 1.41, "C2–H3": 1.09, "C2–C4": 1.4, "C4–H5": 1.09, "C4–C6": 1.4, "C6–H7": 1.09, "C6–C8": 1.41}, "bader_charge_e": -0.47, "bader_charges_e": {"C1": -0.36, "C2": 0.01, "H3": 0.08, "C4": 0.02, "H5": 0.05, "C6": 0.01, "H7": 0.08, "C8": -0.37}, "work_function_eV": {"the_layer_alone": 6.13, "with_it": 5.26}, "wavenumbers_cm-1": "77 172 210 332 360 390 455 516 535 625 693 824 845 925 1013 1141 1184 1219 1323 1431 1457 3059 3063 3094", "to_the_nearest_spectators_Å": ["C1–O(l) 3.19", "C6–O(l) 4.00", "C1–O(l) 4.11"], "structure_Å": "C1 0.00 0.00 1.24; C2 -0.33 -0.34 2.56; H3 -0.99 0.34 3.12; C4 0.10 -1.53 3.17; H5 -0.25 -1.74 4.18; C6 0.88 -2.50 2.53; H7 1.11 -3.43 3.05; C8 1.40 -2.34 1.23; Ir(s) 1.36 -0.77 -0.03; Ir(s) 0.01 1.57 -0.01; Ir(s) -1.44 -0.76 -0.10; Ir(s) 2.73 -3.11 -0.06; Ir(s) -0.03 -3.13 -0.10; O(l) 0.04 3.19 1.25; O(l) -0.05 -6.18 1.25; O(l) 4.02 0.85 1.26"}, "run_times": ["a search for a fragment's layers with the learned potential PET-MAD (114 atoms): 1,346 s on 16 vCPUs (AMD EPYC).", "anneals by molecular dynamics, and relaxations with a learned potential, and not DFT (102 atoms): 136 s on one shared H100.", "relaxations with a learned potential, and not DFT, 2 runs (102 to 110 atoms): 1 to 2 s each on one shared H100.", "rev-vdW-DF2 relaxation of a slab in our DFT code, 10 runs (102 to 110 atoms): 75 to 294 s each on 16 vCPUs (AMD EPYC, Intel Xeon).", "rev-vdW-DF2 single point on a slab in our DFT code, with a search for lower electronic states, 4 runs (102 to 110 atoms): 47 to 1,103 s each on 16 vCPUs (AMD EPYC).", "a search for a fragment's poses with the learned potential PET-MAD (104 atoms): 432 s on 16 vCPUs (AMD EPYC).", "a search for a fragment's poses among spectators with the learned potential PET-MAD (110 atoms): 346 s on 16 vCPUs (Intel Xeon).", "r²SCAN+rVV10 single point on a slab in our DFT code, with a search for lower electronic states, 2 runs (102 to 110 atoms): 338 to 536 s each on 16 vCPUs (AMD EPYC, Intel Xeon).", "optB88-vdW single point on a slab in our DFT code, with a search for lower electronic states, 2 runs (102 to 110 atoms): 82 to 97 s each on 16 vCPUs (AMD EPYC).", "RPBE single point on a slab in our DFT code, with a search for lower electronic states, 2 runs (102 to 110 atoms): 74 to 156 s each on 16 vCPUs (AMD EPYC, Intel Xeon).", "rev-vdW-DF2 force constants of an adsorbate by finite differences in our DFT code, 2 runs (110 atoms): 785 to 974 s each on 16 vCPUs (AMD EPYC, Intel Xeon)."]}